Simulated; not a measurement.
{"fragment": "CH3CH2CH", "formula": "C3H6", "face": "Ti₅Si₃(0001)", "about": "Part of a network of reactions for the thermal atomic layer deposition of Ti5Si3 on itself. The slab was cut from the crystal at rev-vdW-DF2's lattice (a = 7.444, c = 5.105 Å), and is 7.7 Å thick, with its lowest 53% of atoms held and Si and Ti outermost. In rev-vdW-DF2 it had the lowest surface energy of 13 endings of 3 low-index faces that aren't polar, each in its smallest cell, at chemical potentials midway between those of the film's equilibria with its two neighbouring solids. It's a magnet in rev-vdW-DF2, with up to 0.3 μB on an atom, and the learned potentials that proposed its structures take no spin. In rev-vdW-DF2's tests of this slab with Cl, CO and an adatom, a finer k-mesh than the energies' moved an energy of adsorption by up to 0.005 eV (0.2%), and more held layers by 0.08 eV (3.8%), where the percentages are of those energies' mean size. The moments lie in the slab's held underside, and the calculated crystal has none. They vary by a few μB a cell with the method and the k-mesh, at little cost in energy. r²SCAN+rVV10 would make the clean slab a stronger magnet, and 10 meV an atom lower than without spin, but that state isn't used.", "method": "Plane-wave PAW DFT. rev-vdW-DF2 made the structures and vibrations, from starts that learned potentials proposed, and r²SCAN+rVV10, optB88-vdW and RPBE are single points on those structures. optB88-vdW is close kin to rev-vdW-DF2, so their agreement shows little, and RPBE has no dispersion, so it binds large fragments too weakly. A star marks what is adsorbed. Each fragment is alone in its cell on a clean face, where a film that grows is crowded and rough. Energies are electronic, with no zero-point energy unless they say so. The slab is Ti54Si36, with its lowest 48 atoms held, in a cell of 1.44 nm² by 25 Å, with a dipole correction. Its k-mesh is 2×2 shifted for structures and 3×3 shifted for energies, which are extrapolated from a Gaussian smearing of 0.2 eV. Each energy had a search for lower electronic states. rev-vdW-DF2's also tested for a magnet, and the other methods have spin only where it found one. Free molecules and solids were relaxed in rev-vdW-DF2 too, in cells and meshes of their own, and each method has one cutoff for them and the slab. Atoms count as bonded within 1.22 times the sum of their covalent radii plus 0.1 Å, and hollows of different stacking aren't told apart. Wavenumbers are with the slab held still, so by the reduced mass the stretch of a bond to one of its atoms is too low, by up to about half where that atom is much the lighter.", "search": "The learned potential PET-MAD relaxed 112 starts, which were made by docking it at random sites. It then tried 64 changes to the lowest. Another learned potential relaxed 144 more starts. DFT relaxed 4 of the proposed structures.", "known_errors": ["Against 9 binding energies of H, O and small molecules on Ru, Rh and Ir, derived from measurements, the mean absolute error was 0.33 eV (29% of the mean size) in rev-vdW-DF2, 0.49 (43%) in r²SCAN+rVV10, 0.33 (29%) in optB88-vdW and 0.29 (25%) in RPBE. In rev-vdW-DF2, all of them were too strong. RPBE's error is mostly that of NH₃ and two alkanes, which it binds too weakly or not at all. In rev-vdW-DF2, 7 differences between them of over 0.2 eV (0.61 on average) were 25% off, and 100% had the right sign. So rev-vdW-DF2 missed our pass mark (0.2 eV and 25%, with differences under 50% off and 85% right in sign). Trends between faces are barely tested. No measured case had a halogen, a precursor or a large ligand, or was on Mo or a compound.", "A random 75 early fragments were searched again, about three times as hard and from another seed. In rev-vdW-DF2 that found a state over 0.1 eV lower (3% of a mean formation energy) in 6 of them, by at most 0.8 eV. The larger ones among them had had about 50 to 65 starts on PET-MAD, where later ones have 112."], "formation_energy_eV": {"reaction": "3 CH4(g) → CH3CH2CH* + 3 H2(g)", "rev-vdW-DF2": 0.9, "r²SCAN+rVV10": 1.11, "optB88-vdW": 0.95, "RPBE": 2.16, "range": "1.26 eV, 98% of their mean size (0.21 eV without RPBE)", "signs": "agree"}, "in_rev-vdW-DF2": {"bonded": "C to 3 Ti; H to 1 Ti (×2); C to 1 Ti", "bonds_to_the_slab_Å": {"C1–Ti(s)": [2.08, 2.13, 2.46], "H2–Ti(s)": [1.97], "C3–Ti(s)": [2.51], "H5–Ti(s)": [2.08]}, "own_bonds_Å": {"C1–H2": 1.13, "C1–C3": 1.52, "C3–H4": 1.1, "C3–H5": 1.14, "C3–C6": 1.53, "C6–H7": 1.1, "C6–H8": 1.1, "C6–H9": 1.1}, "bader_charge_e": -0.89, "bader_charges_e": {"C1": -0.85, "H2": -0.04, "C3": 0.01, "H4": 0.02, "H5": -0.06, "C6": 0.03, "H7": 0.01, "H8": 0.01, "H9": -0.01}, "work_function_eV": {"clean": 4.54, "with_it": 4.15}, "d_band_centre_of_the_bonded_atoms_when_clean_eV": 0.95, "moment_of_the_cell_μB": {"clean": 2.07, "with_it": 2.3}, "largest_move_of_a_slab_atom_Å": 0.23, "wavenumbers_cm-1": "69 102 161 207 253 274 381 507 539 750 899 1028 1039 1046 1248 1287 1349 1359 1425 1442 1462 2559 2623 2913 2924 2986 3015", "poses_and_their_eV_above_it_on_the_structures_mesh": [["C to 3 Ti; H to 1 Ti (×2); C to 1 Ti", 0.0], ["C to 1 Si and 2 Ti; H to 1 Ti (×2); C to 1 Ti", 0.05]], "structure_Å": "C1 0.00 0.00 1.15; H2 -0.72 0.71 1.66; C3 0.48 -0.92 2.25; H4 -0.36 -1.23 2.89; H5 0.91 -1.89 1.85; C6 1.60 -0.31 3.12; H7 1.95 -1.03 3.87; H8 1.23 0.59 3.63; H9 2.47 -0.03 2.50; Ti(s) 0.33 -1.68 -0.13; Ti(s) -1.17 1.01 -0.24; Ti(s) 1.83 1.00 -0.17"}, "doubts": ["Some of these results are doubtful; see the notes after them."], "notes_on_the_results": {"doubts": ["It has no spin in r²SCAN+rVV10, which would make the slab a stronger magnet. Its energy includes rev-vdW-DF2's change with spin less the clean slab's, of -0.01 eV.", "It had the program's warning on its electronic state: unconfirmed state."]}, "run_times": ["a search for a fragment's poses with the learned potential PET-MAD (99 atoms): 561 s on 16 vCPUs (Intel Xeon).", "relaxations with a learned potential, and not DFT (99 atoms): 26 s on one shared H100.", "rev-vdW-DF2 relaxation of a slab, 5 runs (90 to 99 atoms): 360 to 1,603 s each on 16 vCPUs (AMD EPYC, Intel Xeon).", "rev-vdW-DF2 single point on a slab, with a search for lower electronic states, 6 runs (90 to 99 atoms): 38 to 9,352 s each on 16 vCPUs (AMD EPYC, Intel Xeon).", "r²SCAN+rVV10 single point on a slab, with a search for lower electronic states, 2 runs (90 to 99 atoms): 334 to 350 s each on 16 vCPUs (Intel Xeon).", "optB88-vdW single point on a slab, with a search for lower electronic states, 2 runs (90 to 99 atoms): 889 to 1,346 s each on 16 vCPUs (AMD EPYC).", "RPBE single point on a slab, with a search for lower electronic states, 2 runs (90 to 99 atoms): 1,175 to 4,654 s each on 16 vCPUs (AMD EPYC, Intel Xeon).", "rev-vdW-DF2 force constants of an adsorbate by finite differences in the DFT code, 2 runs (99 atoms): 924 to 1,419 s each on 16 vCPUs (AMD EPYC)."]}